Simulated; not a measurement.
{"series": "SiIOC(CH3)(CHC(CH3)(O))* → acac* + SiI* (acac is acetylacetonate, C5H7O2), on the clean faces of conductors", "what_changes": "the face", "about": "These values are gathered from the members' own records, and the series may have further members that aren't given here. A pair of members is compared in the methods that have both. The methods disagree on it if two put it in opposite orders, each by more than any stated margin, and it's otherwise too close to tell if one is within that margin. Signs are counted likewise. A percentage is null where the mean size is within the margin. Agreement between methods doesn't show that they're right.", "quantities": [{"quantity": "the reaction's energy, in eV", "methods_and_checks": ["Plane-wave PAW DFT. rev-vdW-DF2 made the structures and vibrations, from starts that learned potentials proposed, and r²SCAN+rVV10, optB88-vdW and RPBE are single points on those structures. optB88-vdW is close kin to rev-vdW-DF2, so their agreement shows little, and RPBE has no dispersion, so it binds large fragments too weakly. A star marks what is adsorbed. Each fragment is alone in its cell on a clean face, where a film that grows is crowded and rough. Energies are electronic, with no zero-point energy unless they say so. Against 9 binding energies of H, O and small molecules on Ru, Rh and Ir, derived from measurements, the mean absolute error was 0.33 eV (29% of the mean size) in rev-vdW-DF2, 0.49 (43%) in r²SCAN+rVV10, 0.33 (29%) in optB88-vdW and 0.29 (25%) in RPBE. In rev-vdW-DF2, all of them were too strong. RPBE's error is mostly that of NH₃ and two alkanes, which it binds too weakly or not at all. In rev-vdW-DF2, 7 differences between them of over 0.2 eV (0.61 on average) were 25% off, and 100% had the right sign. So rev-vdW-DF2 missed our pass mark (0.2 eV and 25%, with differences under 50% off and 85% right in sign). Trends between faces are barely tested. No measured case had a halogen, a precursor or a large ligand, or was on Mo or a compound."], "members": [{"member": "CoSi(100)", "rev-vdW-DF2": 0.27, "r²SCAN+rVV10": 0.32, "optB88-vdW": 0.26, "RPBE": 0.02}, {"member": "CoSi₂(110)", "rev-vdW-DF2": -0.22, "r²SCAN+rVV10": -0.28, "optB88-vdW": -0.15}, {"member": "CoSi₂(111)", "rev-vdW-DF2": 0.43, "r²SCAN+rVV10": 0.33, "optB88-vdW": 0.45, "RPBE": -0.31}, {"member": "CsCl-type RuSi(110)", "rev-vdW-DF2": 0.47, "r²SCAN+rVV10": 0.59, "optB88-vdW": 0.48, "RPBE": 0.28}, {"member": "IrSi(011)", "rev-vdW-DF2": 0.73, "r²SCAN+rVV10": 0.83, "optB88-vdW": 0.85, "RPBE": 0.96}, {"member": "MnP-type RhSi(011)", "rev-vdW-DF2": 0.97, "r²SCAN+rVV10": 1.04, "optB88-vdW": 1.07, "RPBE": 0.78}, {"member": "NiSi(010)", "rev-vdW-DF2": -0.29, "r²SCAN+rVV10": -0.37, "optB88-vdW": -0.29}, {"member": "NiSi(111)", "rev-vdW-DF2": -0.64, "r²SCAN+rVV10": -0.76, "RPBE": -0.8}, {"member": "NiSi₂(111)", "rev-vdW-DF2": 0.59, "r²SCAN+rVV10": 0.74, "optB88-vdW": 0.6, "RPBE": 0.27}, {"member": "PtSi(011)", "rev-vdW-DF2": 0.61, "r²SCAN+rVV10": 0.78, "optB88-vdW": 0.63, "RPBE": 0.38}, {"member": "ScSi(010)", "rev-vdW-DF2": -0.74, "r²SCAN+rVV10": -0.81, "optB88-vdW": -0.73, "RPBE": -0.99}]}, {"quantity": "the barrier, as the rise from the reactants to the highest of them, the top and the products, in eV", "methods_and_checks": ["Plane-wave PAW DFT. rev-vdW-DF2 made the structures and vibrations, from starts that learned potentials proposed, and r²SCAN+rVV10, optB88-vdW and RPBE are single points on those structures. optB88-vdW is close kin to rev-vdW-DF2, so their agreement shows little, and RPBE has no dispersion, so it binds large fragments too weakly. A star marks what is adsorbed. Each fragment is alone in its cell on a clean face, where a film that grows is crowded and rough. Energies are electronic, with no zero-point energy unless they say so. Against 15 barriers of small molecules on Ru, Rh, Ir and NiAl, derived from measurements (three are those of functionals that match molecular beams, one of them RPBE), the mean absolute error was 0.41 eV (46% of the mean size) in rev-vdW-DF2, 0.50 (55%) in r²SCAN+rVV10, 0.35 (39%) in optB88-vdW and 0.16 (18%) in RPBE. On average rev-vdW-DF2 put the 7 from the gas 0.56 eV (77%) too low, the 5 splittings on the surface 0.29 eV (31%) too low and the 3 recombinations 0.28 eV (22%) too high. In rev-vdW-DF2, 29 differences between them of over 0.2 eV (0.87 on average) were 58% off, and 86% had the right sign. So rev-vdW-DF2 missed our pass mark (0.2 eV and 25%, with differences under 50% off and 85% right in sign). RPBE met it. Trends between faces are barely tested. No measured case had a halogen, a precursor or a large ligand, or was on Mo or a silicide."], "members": [{"member": "CoSi(100)", "note": "On a rigid slab the saddle has no imaginary mode, so its lowest one is left out of the rates. ", "r²SCAN+rVV10": 1.04, "optB88-vdW": 0.93, "RPBE": 0.77}, {"member": "CoSi₂(110)", "note": "On a rigid slab the saddle has no imaginary mode, so its lowest one is left out of the rates. The top moves an atom of the slab by 0.93 Å, so it doesn't simply lie on the face as that was cut. ", "rev-vdW-DF2": 0.37, "optB88-vdW": 0.31, "RPBE": 0.32}, {"member": "CoSi₂(111)", "rev-vdW-DF2": 1.35, "r²SCAN+rVV10": 1.52, "optB88-vdW": 1.28, "RPBE": 1.12}, {"member": "CsCl-type RuSi(110)", "rev-vdW-DF2": 0.54, "r²SCAN+rVV10": 0.74, "optB88-vdW": 0.55, "RPBE": 0.73}, {"member": "IrSi(011)", "rev-vdW-DF2": 1.28, "r²SCAN+rVV10": 1.51, "optB88-vdW": 1.2, "RPBE": 1.04}, {"member": "MnP-type RhSi(011)", "rev-vdW-DF2": 1.41, "r²SCAN+rVV10": 1.59, "optB88-vdW": 1.38, "RPBE": 1.06}, {"member": "NiSi(010)", "rev-vdW-DF2": 0.03, "r²SCAN+rVV10": 0.05, "optB88-vdW": 0.02, "RPBE": 0.01}, {"member": "NiSi(111)", "r²SCAN+rVV10": 0.62, "optB88-vdW": 0.56, "RPBE": 0.35}, {"member": "NiSi₂(111)", "rev-vdW-DF2": 1.23, "r²SCAN+rVV10": 1.35, "optB88-vdW": 1.21, "RPBE": 0.97}, {"member": "PtSi(011)", "rev-vdW-DF2": 1.58, "r²SCAN+rVV10": 1.94, "optB88-vdW": 1.61, "RPBE": 1.51}, {"member": "ScSi(010)", "note": "On the lowest proposed path DFT couldn't converge this step's saddle, so the barrier is only an estimate, which may be too high or too low. Further bonds part past its top. ", "r²SCAN+rVV10": 0.86, "RPBE": 0.91}]}]}